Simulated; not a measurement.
{"formula": "Ag2Cu3F10", "space_group": "C2/m", "property": "band gap", "method": {"name": "HSE06, without phonons or spin–orbit coupling", "program": "dft", "known_error": "In our tests HSE06 left no gap in two magnets that are measured to have one of about 1 eV or more."}, "notes": ["The calculation keeps the crystal's symmetry, so it could miss a gap that needs orbitals or charges to order, or atoms to pair.", "The remaining notes are on the crystal's structure and ground state.", "Without a U, r²SCAN can turn an insulating oxide or halide with moments into a metal.", "r²SCAN can give a metal moments that are too large, or that the real one lacks, and can choose the wrong order."], "values": {"band_gap_eV": 0.0}, "structure": {"cell": {"a": 17.721, "b": 5.871, "c": 7.398, "beta": 112.03}, "sites": [["Ag", "4i", 0.1163, 0, 0.7112], ["Ag", "4i", 0.2171, 0, 0.3589], ["Cu", "4g", 0, 0.2414, 0], ["Cu", "4i", 0.3173, 0, 0.9744], ["Cu", "4i", 0.4221, 0, 0.5254], ["F", "4e", 0.25, 0.25, 0], ["F", "4h", 0, 0.2788, 0.5], ["F", "4i", 0.0114, 0, 0.1883], ["F", "4i", 0.2587, 0, 0.7125], ["F", "4i", 0.3703, 0, 0.2474], ["F", "4i", 0.4804, 0, 0.813], ["F", "8j", 0.1114, 0.2473, 0.0447], ["F", "8j", 0.148, 0.2682, 0.4677]], "relaxed_in": "r²SCAN", "starting_structure": "a calculated one from the Alexandria database"}, "ground_state": {"method": "r²SCAN", "program": "dft", "energy_above_hull_meV_per_atom": 51, "band_gap_eV": 0.0, "magnetic_order": "ferrimagnetic"}, "notes_on_the_results": {"notes": ["The valence and conduction bands overlap, by at least 0.23 eV.", "It isn't counted as a half-metal in HSE06: the minority spin has a gap of 0.33 eV, but the Fermi level lies at or beyond its upper edge."]}, "run_times": {"this_property": ["HSE06 single point with band energies, 2 runs (30 atoms, 48 k-points, bands at 6 k-points, spin-polarised): 3.1 to 4.0 min each on 32 vCPUs (Intel Xeon).", "PBEsol+U single point, 6 runs (30 atoms, 9 k-points, spin-polarised): 11 to 28 s each on 4 vCPUs (Intel Xeon), summing to 2.1 min.", "PBEsol+U search for the lowest filling of the orbitals (30 atoms, 9 k-points, spin-polarised, light settings): 37 s on 4 vCPUs (Intel Xeon).", "Together these used 4.0 vCPU-hours."]}}